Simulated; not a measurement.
{"reaction": "[Pd(SO₄)(H₂O)₃] + SO₄²⁻ ⇌ [Pd(SO₄)₂(H₂O)₂]²⁻ + H₂O", "what": "Binding of SO₄²⁻, to give Pd(II) with 2 × sulfate, at a net charge of −2", "ligand": {"name": "sulfate", "as_a_neutral_molecule": "H₂SO₄", "SMILES_without_its_movable_protons,_and_with_its_donors_numbered": "[O-:1]S([O-:2])(=[O:3])=[O:4]"}, "about": "An equilibrium in water at 25 °C and infinite dilution, of the sort that decides what wet etches, cleans and polishes dissolve and keep in solution. A complex here has one central atom, and is given in its lowest form found, with whatever number of bound waters that has. Ions and ligands are crossed to fill series, so many of these species would really precipitate, polymerise or react further, or form too slowly to be seen, and none of that is considered.", "series": ["Binding of SO₄²⁻, to give M(II) with 2 × sulfate, at a net charge of −2", "Binding of L, with a charge of −2, to give Pd(II) with 2 × L, at a net charge of −2", "Binding of SO₄²⁻, to give Pd(II) with n × sulfate, at a net charge of +2 − 2n"], "method": {"solvent": "There are two models of the water, both inside a continuum. The fuller one gives each solute 12 explicit outer waters, beyond any that are bound to its centre. The other has no outer waters. The continuum has no hydrogen bonds, and hydrates small or highly charged ions too weakly, so without outer waters a reaction that neutralises charge is often too favourable by many powers of ten.", "structures": "The learned potential OrbMol-v2, with a cheap continuum and corrections from DFT, searched the number of bound waters, the donors, the protons' places, the shape and the conformation. The lowest forms were then relaxed in B3LYP-D4 by PySCF, in C-PCM water with SMD's radii, with def2-SVP on H to F, def2-TZVP on heavier atoms (less the main groups' f functions), and diffuse functions on N, chalcogens and halogens. They were ranked by their free energy in ωB97M-V, the main method, less 8 kJ/mol for each bound water, which is our estimate of its gain from outer waters. The lowest was given outer waters, as were any close second and any likely form with one or two more bound waters, which may last only among outer ones. The lowest of those was then taken, by that method and the potential's vibrations, or by DFT's own where those were in doubt. It's used in every method. The model with no outer waters uses the form from which that cluster was begun, which needn't be its own lowest. Except under its clusters, a species is described below as it is with no outer waters.", "outer_waters": "The learned potential searched about 250 arrangements of the outer waters on that form, and B3LYP-D4 relaxed the whole of the likeliest cluster in which the solute keeps its protons and ligands. Its vibrations are from one-sided differences of DFT's forces, less the potential's estimate of their anharmonic error. A solute X has the chemical potential of X(H₂O)₁₂, less that of (H₂O)₁₂ at a twelfth of the liquid's concentration. One minimum so stands for the liquid's many arrangements. Bound waters may come off as it relaxes, which leaves more than 12 outer ones, and those further ones are subtracted at water's own chemical potential. The solute's conformation isn't searched again among the waters, so it may keep an inner hydrogen bond that they would really open. A free ligand, or an ion with only water's ligands, usually has the mean of two or three independent searches. Any CCSD(T) value with outer waters is ωB97M-V's, plus what CCSD(T) changes in the reaction without them, in which each proton is for this counted as H₃O⁺ less H₂O. There is none if a species has another form among the waters.", "free_energies": "All methods share the terms for nuclear motion: a rigid rotor with B3LYP-D4's unscaled harmonic vibrations, from differences of its forces, with Grimme's free-rotor entropy for modes under about 100 cm⁻¹. Small imaginary wavenumbers, which waters' nearly free turns often give, count as real. The terms include the spin's multiplicity and the symmetry number, which for a complex and its clusters is that of its donors on the nearest ideal polyhedron, halved if it's chiral and its ligand isn't. A linear complex has the whole molecule's, if that is larger. Other forms, conformers and orbital degeneracy aren't counted. Solutes are at 1 mol/L, and water is the pure liquid.", "stand_ins": "So it searched again, with a closed-shell element standing in for the centre, for the forms and outer waters of [Pd(SO₄)₂(H₂O)₂]²⁻. DFT relaxed both results with the real element, and the second was taken if it was clearly lower or a new form.", "energies": "Final energies are single points by PySCF, in the def2-TZVPD basis with density fitting, in SMD's continuum of water at 25 °C, with SMD18's radii for Br and I and at least 2 Å for each metal. Elements past Kr have def2's scalar-relativistic core potentials, and there is no other relativity, no spin–orbit coupling and no counterpoise correction. The second continuum is C-PCM, with 1.2 times the van der Waals radii (1.32 Å for H, and at least 2.4 Å for metals) and no surface tensions. The values in a vacuum are on the same structures. There most ions with two or more negative charges don't bind their last electrons, which only the basis holds in. CCSD(T) is a composite estimate of its basis limit in a vacuum, with ωB97M-V's solvation energy added: Hartree–Fock in quadruple zeta, MP2's correlation extrapolated from triple and quadruple zeta (both by PySCF), and Psi4's DLPNO-CCSD(T) less its local MP2 in triple zeta, with its normal cut-offs, but for a tight one on pairs and looser ones on triples. The bases are jun-cc-pV(n+d)Z for H, B to F and Al to Cl, cc-pwCVnZ for the d block, and aug-cc-pwCVnZ less its highest diffuse shell for the heavier p block, with core potentials from Cu on. The d block's outer cores and the heavier p block's d shells are correlated, and other cores are frozen. On 14 small reactions of ours, the local approximation was 0.014 eV (0.6% of their mean size) from canonical CCSD(T) on average, and at most 0.04 eV (3%), and bound every complex a little too weakly.", "water": "With outer waters, a water molecule's chemical potential is the step from (H₂O)₁₂ to (H₂O)₁₃, by the means of about 16 searches of each. Without them, it's that of one molecule in the continuum, at 55.34 mol/L.", "properties": "Charges, spins and Wiberg's bond orders are of ωB97M-V's orbitals in SMD, in intrinsic atomic orbitals that are built on the free atoms' Hartree–Fock orbitals. The frontier levels are that calculation's too, where the lowest empty one is often a diffuse state, and the dipole is about the centre of mass.", "tests": "Of 464 species that were searched again with twice the starts, 13 came out over 14 kJ/mol lower with outer waters, which is 2.5 powers of ten in a constant, and 13 as much higher. The largest fall was 25 kJ/mol. Of 925 searches of outer waters on ions that had several, 1 ended over 25 kJ/mol above their middle one, or the lower of two. Such a stray is left out, but wouldn't be noticed in a complex with a ligand, which nearly always has only one. In 189 reactions with no outer waters, ωB97M-V/def2-QZVPPD was 2.9 kJ/mol from the main method on average (4.2% of their free energies' mean size). In 189 reactions with no outer waters, ωB97M-V by Psi4 was 0.9 kJ/mol from the main method on average (1.3% of their free energies' mean size).", "runs": "The runs below include those on rival forms, whose warnings needn't apply to the forms that are used."}, "results": [{"model": "with 12 outer waters", "equation": "[Pd(SO₄)(H₂O)₃] + SO₄²⁻ ⇌ [Pd(SO₄)₂(H₂O)₂]²⁻ + H₂O", "known_error": "Against 553 binding constants that were measured, or follow from measured constants, ωB97M-V's values with 12 outer waters were 2.5 powers of ten off on average (50% of their mean size), with a mean error of +1.8. The other methods' average misses were: PBE0-D3(BJ) 3.3, r²SCAN-D4 2.9, CCSD(T) 2.5 (on 131). Between like-charged cases that differ only in the ion or the ligand, the 2741 changes were off by 67% of their measured mean size, and 92% of the 1754 of a power of ten or more had the right sign. Within one oxidation state, the 2708 changes were off by 67% of their measured mean size, and 92% of the 1736 of a power of ten or more had the right sign. The check of ωB97M-V, whose marks were 2 powers of ten, 50% and 85%, was missed. For the 270 with a ligand that we class, like this one, as binding by one donor, the mean error was +0.3, with a standard deviation of 1.9. For the 9 with this case's charges, the mean error was +1.2, with a standard deviation of 2.5. For the 11 with this ion, the mean error was +0.3, with a standard deviation of 1.9. For the 24 with this ligand, the mean error was +0.9, with a standard deviation of 1.7.", "scatter": "Independent searches of one solute's outer waters scatter by about 6 kJ/mol, which here is a standard deviation of about 1.5 in the value.", "log₁₀ K of binding": {"ωB97M-V": -2.8, "PBE0-D3(BJ)": -2.4, "r²SCAN-D4": -3.2, "CCSD(T)": -2.2}, "agreement": "The 4 methods agree in sign, and span 1.0, or 36% of ωB97M-V's value. They share the structures and the model of the water, whose errors aren't in that spread."}, {"model": "with no outer waters", "equation": "[Pd(SO₄)(H₂O)₃] + SO₄²⁻ ⇌ [Pd(SO₄)₂(H₂O)₂]²⁻ + H₂O", "known_error": "Against 553 binding constants that were measured, or follow from measured constants, ωB97M-V's values with no outer waters were 9.3 powers of ten off on average (185% of their mean size), with a mean error of +9.3. The other methods' average misses were: PBE0-D3(BJ) 10.0, r²SCAN-D4 10.1, LC-ωPBE-D3(BJ) 10.4, CCSD(T) 9.1 (on 188). Between like-charged cases that differ only in the ion or the ligand, the 2741 changes were off by 121% of their measured mean size, and 93% of the 1754 of a power of ten or more had the right sign. Within one oxidation state, the 2708 changes were off by 120% of their measured mean size, and 93% of the 1736 of a power of ten or more had the right sign. The check of ωB97M-V, whose marks were 2 powers of ten, 50% and 85%, was missed. For the 270 with a ligand that we class, like this one, as binding by one donor, the mean error was +6.9, with a standard deviation of 5.1. For the 9 with this case's charges, the mean error was +9.2, with a standard deviation of 4.6. For the 11 with this ion, the mean error was +6.0, with a standard deviation of 3.2. For the 24 with this ligand, the mean error was +8.6, with a standard deviation of 3.5.", "log₁₀ K of binding": {"ωB97M-V": 9.4, "PBE0-D3(BJ)": 10.4, "r²SCAN-D4": 11.6, "LC-ωPBE-D3(BJ)": 9.5, "CCSD(T)": 10.0}, "agreement": "The 5 methods agree in sign, and span 2.2, or 23% of ωB97M-V's value. They share the structures and the model of the water, whose errors aren't in that spread.", "in_another_continuum": {"ωB97M-V in C-PCM": 15.0}}], "free_energy's_parts_kJ_per_mol": {"ωB97M-V energy in a vacuum": -481.5, "ωB97M-V SMD solvation": 410.5, "B3LYP-D4 nuclear motion, with spin and symmetry": 17.2, "total with no outer waters": -53.8, "ωB97M-V change to the model with outer waters": 70.0, "total with 12 outer waters": 16.2}, "species": [{"species": "[Pd(SO₄)(H₂O)₃]", "spin": "singlet", "spins_tried": ["singlet"], "coordination_number": 4, "shape": "square planar", "opposite_each_other": ["H₂O and H₂O", "H₂O and sulfuryl O of SO₄"], "bonds_to_the_centre": [{"donor": "sulfuryl O of SO₄", "B3LYP-D4_lengths_Å": [1.993], "ωB97M-V_bond_orders": [0.44]}, {"donor": "H₂O", "B3LYP-D4_lengths_Å": [2.039, 2.06, 2.073], "ωB97M-V_bond_orders": [0.34, 0.3, 0.28]}], "ωB97M-V_charges_e": {"Pd": 1.04, "SO₄": -1.55, "H₂O, on average": 0.17}, "most_positive_proton": {"on": "O", "ωB97M-V_charge_e": 0.451, "B3LYP-D4_bond_length_Å": 0.975}, "ωB97M-V_levels_eV": {"highest filled": -10.039, "lowest empty": -0.621}, "ωB97M-V_dipole_D": 24.45, "ωB97M-V_SMD_solvation_energy_kJ_per_mol": -302.6, "CCSD_T1_diagnostic": 0.0208, "B3LYP-D4_zero_point_energy_kJ_per_mol": 246.5, "symmetry_number": 2, "searched": {"relaxations by the learned potential": 660, "constitutions ranked by DFT": 25, "forms that DFT began to relax": 9}, "other_forms": [{"form": "[Pd(SO₄)(H₂O)₂]", "spin": "singlet", "shape": "square planar", "donors": {"sulfuryl O of SO₄": 2, "H₂O": 2}, "free_energy_above_it_with_no_outer_waters_kJ_per_mol": {"ωB97M-V": -2.5, "PBE0-D3(BJ)": -1.5, "r²SCAN-D4": -0.9, "LC-ωPBE-D3(BJ)": -1.4}}], "forms_compared_with_outer_waters": {"about": "Each is from its own search, and as DFT left it. Their free energies are by ωB97M-V and the learned potential's vibrations, and are unsure by about 10 kJ/mol. ", "forms": [{"form": "[Pd(SO₄)(H₂O)₃]", "spin": "singlet", "shape": "square planar", "donors": {"sulfuryl O of SO₄": 1, "H₂O": 3}, "free_energy_kJ_per_mol": 0}, {"form": "[Pd(SO₄)(H₂O)₂]", "spin": "singlet", "shape": "square planar", "donors": {"sulfuryl O of SO₄": 2, "H₂O": 2}, "free_energy_kJ_per_mol": 37}]}, "its_clusters_with_outer_waters": [{"hydrogen_bonds_given_to_the_outer_waters": 5, "hydrogen_bonds_taken_from_them": 6, "ωB97M-V_charge_on_them_e": 0.21, "B3LYP-D4_bonds_to_the_centre_Å": {"sulfuryl O of SO₄": [2.028], "H₂O": [2.038, 2.041, 2.047]}, "ωB97M-V_chemical_potential_less_that_with_no_outer_waters_kJ_per_mol": -49.6}]}, {"species": "SO₄²⁻", "spin": "singlet", "ωB97M-V_most_negative_donor's_charge_e": -1.14, "ωB97M-V_levels_eV": {"highest filled": -9.054, "lowest empty": 1.174}, "ωB97M-V_dipole_D": 0.01, "ωB97M-V_SMD_solvation_energy_kJ_per_mol": -984.4, "CCSD_T1_diagnostic": 0.0166, "B3LYP-D4_zero_point_energy_kJ_per_mol": 39.5, "symmetry_number": 12, "searched": {"relaxations by the learned potential": 176, "constitutions ranked by DFT": 1, "forms that DFT began to relax": 1}, "its_clusters_with_outer_waters": [{"hydrogen_bonds_given_to_the_outer_waters": 0, "hydrogen_bonds_taken_from_them": 10, "ωB97M-V_charge_on_them_e": -0.57, "ωB97M-V_chemical_potential_less_that_with_no_outer_waters_kJ_per_mol": -30.4}, {"hydrogen_bonds_given_to_the_outer_waters": 0, "hydrogen_bonds_taken_from_them": 9, "ωB97M-V_charge_on_them_e": -0.55, "ωB97M-V_chemical_potential_less_that_with_no_outer_waters_kJ_per_mol": -24.2}, {"hydrogen_bonds_given_to_the_outer_waters": 0, "hydrogen_bonds_taken_from_them": 10, "ωB97M-V_charge_on_them_e": -0.57, "ωB97M-V_chemical_potential_less_that_with_no_outer_waters_kJ_per_mol": -30.1}]}, {"species": "[Pd(SO₄)₂(H₂O)₂]²⁻", "spin": "singlet", "spins_tried": ["singlet"], "coordination_number": 4, "shape": "square planar", "opposite_each_other": ["H₂O and sulfuryl O of SO₄", "H₂O and sulfuryl O of SO₄"], "bonds_to_the_centre": [{"donor": "sulfuryl O of SO₄", "B3LYP-D4_lengths_Å": [2.02, 2.021], "ωB97M-V_bond_orders": [0.39, 0.39]}, {"donor": "H₂O", "B3LYP-D4_lengths_Å": [2.064, 2.065], "ωB97M-V_bond_orders": [0.3, 0.3]}], "ωB97M-V_charges_e": {"Pd": 0.99, "SO₄, on average": -1.59, "H₂O, on average": 0.09}, "most_positive_proton": {"on": "O", "ωB97M-V_charge_e": 0.436, "B3LYP-D4_bond_length_Å": 0.973}, "ωB97M-V_levels_eV": {"highest filled": -9.669, "lowest empty": -0.197}, "ωB97M-V_dipole_D": 18.94, "ωB97M-V_SMD_solvation_energy_kJ_per_mol": -845.7, "CCSD_T1_diagnostic": 0.0187, "B3LYP-D4_zero_point_energy_kJ_per_mol": 225.4, "symmetry_number": 2, "searched": {"relaxations by the learned potential": 616, "constitutions ranked by DFT": 32, "forms that DFT began to relax": 18}, "other_forms": [{"form": "[Pd(SO₄)₂(H₂O)]²⁻", "spin": "singlet", "shape": "square planar", "donors": {"sulfuryl O of SO₄": 3, "H₂O": 1}, "free_energy_above_it_with_no_outer_waters_kJ_per_mol": {"ωB97M-V": -3.2, "PBE0-D3(BJ)": -3.3, "r²SCAN-D4": -2.4, "LC-ωPBE-D3(BJ)": -2.8}}, {"form": "[Pd(SO₄)₂]²⁻", "spin": "singlet", "shape": "square planar", "donors": {"sulfuryl O of SO₄": 4}, "free_energy_above_it_with_no_outer_waters_kJ_per_mol": {"ωB97M-V": -5.4, "PBE0-D3(BJ)": -6.4, "r²SCAN-D4": -5.2, "LC-ωPBE-D3(BJ)": -4.9}}], "B3LYP-D4_harmonic_wavenumbers_cm⁻¹": "35 39 62 70 87 142 165 179 210 258 264 283 291 411 417 427 431 452 454 477 487 566 569 597 600 633 643 757 768 850 880 972 977 1032 1042 1109 1112 1160 1160 1592 1593 2954 2961 3758 3763", "B3LYP-D4_atoms_Å": "Pd 0.000 0.000 0.000; O -0.021 -1.902 0.681; S -0.523 -3.054 -0.224; O 0.340 -3.134 -1.407; O -0.476 -4.257 0.605; O -1.924 -2.719 -0.613; O 1.974 0.057 0.430; S 2.556 1.190 1.309; O 1.905 1.150 2.622; O 2.259 2.475 0.611; O 3.995 0.942 1.373; O -2.007 -0.145 -0.463; O 0.058 1.964 -0.637; H -2.219 0.294 -1.304; H -0.703 2.471 -0.305; H 0.882 2.352 -0.199; H -2.159 -1.135 -0.601", "forms_compared_with_outer_waters": {"about": "Each is from its own search, and as DFT left it. Their free energies are by ωB97M-V and the learned potential's vibrations, and are unsure by about 10 kJ/mol. ", "forms": [{"form": "[Pd(SO₄)₂(H₂O)₂]²⁻", "spin": "singlet", "shape": "square planar", "donors": {"sulfuryl O of SO₄": 2, "H₂O": 2}, "free_energy_kJ_per_mol": 0}, {"form": "[Pd(SO₄)₂(H₂O)]²⁻", "spin": "singlet", "shape": "square planar", "donors": {"sulfuryl O of SO₄": 3, "H₂O": 1}, "free_energy_kJ_per_mol": 9}]}, "its_clusters_with_outer_waters": [{"hydrogen_bonds_given_to_the_outer_waters": 2, "hydrogen_bonds_taken_from_them": 9, "ωB97M-V_charge_on_them_e": -0.27, "B3LYP-D4_bonds_to_the_centre_Å": {"sulfuryl O of SO₄": [2.025, 2.027], "H₂O": [2.049, 2.055]}, "ωB97M-V_chemical_potential_less_that_with_no_outer_waters_kJ_per_mol": -16.9}], "the_first_cluster's_B3LYP-D4_atoms_Å": "Pd 0.000 0.000 0.000; O -0.745 -1.662 0.890; S -1.496 -2.687 0.036; O -0.600 -3.154 -1.038; O -1.862 -3.780 0.948; O -2.696 -2.024 -0.523; O 1.854 -0.693 0.426; S 2.870 0.193 1.159; O 2.285 0.652 2.426; O 3.164 1.349 0.265; O 4.062 -0.635 1.362; O -1.921 0.595 -0.420; O 0.777 1.701 -0.837; H -2.044 0.942 -1.354; H 0.318 2.513 -0.430; H 1.729 1.743 -0.546; H -2.447 -0.242 -0.407; O -0.105 -1.804 -3.472; H -0.124 -2.158 -2.559; H 0.146 -0.854 -3.401; O 0.335 0.957 -3.527; H -0.627 1.150 -3.503; H 0.635 1.268 -2.649; O 3.642 3.893 1.270; H 3.552 2.996 0.874; H 3.564 4.504 0.521; O -0.366 3.655 0.418; H -0.167 4.542 0.081; H 0.174 3.563 1.252; O -3.894 -3.293 2.813; H -3.188 -3.458 2.151; H -4.612 -2.890 2.303; O -2.825 -1.470 -3.277; H -2.879 -1.716 -2.327; H -1.872 -1.637 -3.494; O 1.241 3.265 2.560; H 1.466 2.309 2.557; H 2.060 3.670 2.195; O -2.385 1.186 -2.960; H -3.112 1.783 -3.194; H -2.691 0.264 -3.172; O 4.822 -1.374 3.944; H 4.281 -0.850 4.552; H 4.519 -1.101 3.050; O 0.511 -4.911 2.158; H 1.107 -4.698 1.407; H -0.354 -4.575 1.853; O -4.534 -3.031 -4.778; H -3.927 -2.458 -4.251; H -5.058 -2.412 -5.307; O 1.896 -4.111 -0.194; H 1.056 -3.764 -0.568; H 2.116 -4.874 -0.750"}], "run_times": ["a search by a learned potential (OrbMol-v2, with a cheap continuum), with single points by B3LYP-D4 in C-PCM water in PySCF (18 atoms): 79 s on 16 vCPUs (Intel Xeon).", "relaxation of the likeliest forms by B3LYP-D4 in C-PCM water, in PySCF, 3 runs (15 to 17 atoms): 559 to 876 s each on 8 vCPUs (AMD EPYC).", "a search by a learned potential (OrbMol-v2, with a cheap continuum), with single points and forces by B3LYP-D4 in C-PCM water in PySCF, 3 runs (15 to 20 atoms): 151 to 285 s each on 16 vCPUs (AMD EPYC, Intel Xeon).", "a search by a learned potential (OrbMol-v2, with a cheap continuum), with single points by B3LYP-D4 in C-PCM water in PySCF, 2 runs (3 to 5 atoms): 18 to 42 s each on 8 vCPUs (AMD EPYC).", "relaxation of the likeliest forms by B3LYP-D4 in C-PCM water, in PySCF, 2 runs (3 to 5 atoms): 17 to 28 s each on 4 vCPUs (AMD EPYC).", "vibrations by B3LYP-D4 in C-PCM water, in PySCF, 2 runs (3 to 5 atoms): 5 to 33 s each on 4 vCPUs (AMD EPYC).", "def2-TZVPD single points in PySCF, in four functionals in SMD water, and in ωB97M-V also in C-PCM and a vacuum, 10 runs (3 to 17 atoms): 11 to 1,107 s each on 4 vCPUs (AMD EPYC, Intel Xeon).", "vibrations by B3LYP-D4 in C-PCM water, in PySCF, 5 runs (11 to 17 atoms): 133 to 439 s each on 16 vCPUs (AMD EPYC).", "a search of outer waters by a learned potential (OrbMol-v2, with a cheap continuum), 7 runs (41 to 53 atoms): 562 to 1,153 s each on 32 vCPUs (AMD EPYC, Intel Xeon).", "relaxation with outer waters by B3LYP-D4 in C-PCM water, in PySCF, 7 runs (41 to 51 atoms): 494 to 2,342 s each on 16 vCPUs (AMD EPYC, Intel Xeon).", "def2-TZVPD single points in PySCF, in three functionals in SMD water, 5 runs (41 to 51 atoms): 486 to 1,467 s each on 16 vCPUs (AMD EPYC, Intel Xeon).", "vibrations with outer waters by B3LYP-D4 in C-PCM water, in PySCF, 8 runs (41 to 53 atoms): 1,433 to 2,659 s each on 32 vCPUs (AMD EPYC, Intel Xeon).", "a search by a learned potential (OrbMol-v2, with a cheap continuum and a closed-shell stand-in for the centre), with single points and forces by B3LYP-D4 in C-PCM water in PySCF (17 atoms): 704 s on 16 vCPUs (AMD EPYC).", "relaxation with outer waters by B3LYP-D4 in C-PCM water, in PySCF, 2 runs (53 atoms): 881 to 1,022 s each on 32 vCPUs (AMD EPYC, Intel Xeon).", "a search of outer waters by a learned potential (OrbMol-v2, with a cheap continuum), with a closed-shell stand-in for the centre, 2 runs (50 to 53 atoms): 1,174 to 1,368 s each on 32 vCPUs (AMD EPYC).", "def2-TZVPD single points in PySCF, in three functionals in SMD water, 2 runs (50 to 53 atoms): 1,008 to 1,132 s each on 32 vCPUs (AMD EPYC)."]}